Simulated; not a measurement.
{"formula": "ZnCoTeO6", "space_group": "P-31c", "property": "phonon spectrum", "method": {"name": "harmonic phonons by finite displacements in r²SCAN+U", "program": "The DFT code for the forces and phonopy 4.13 for the interpolation, with our own scripts for the force constants and sums", "known_error": "In our tests of r²SCAN on magnetic insulators, mostly with a U, the highest optical frequency at Γ, without any longitudinal shift, was typically 1% from the measured one and at worst 35% (17 crystals), and the entropy, which lacks the spins' part, up to 22% too low (4)."}, "notes": ["The force constants are from frozen waves at 6 distinct wavevectors, on a superlattice that is at least 9 Å across.", "Its magnetic state has less symmetry than its space group, as has any distortion that comes with it, which can split modes, and where it makes two kinds of one named point, the softer is listed.", "The LO–TO splitting is from Born charges and ε∞ found by perturbation theory with PBEsol+U, on the crystal as relaxed in PBEsol+U, with a U of 3.32 eV on Co, so the longitudinal modes and the highest frequency are less sure than the rest.", "The optical frequencies at Γ are without the shift of the longitudinal modes.", "On a superlattice under 10 Å across the displacements may be off by 5% or more, since it has few of the long waves on which they rest.", "The sums over the modes are given whether or not the crystal survives to each temperature, and leave out anharmonicity, thermal expansion and the spins' part.", "An instability between the calculated wavevectors could be missed, as could a weak one to a uniform strain.", "The Debye temperature is that of a Debye spectrum with the same mean frequency, and can lie far from the usual one, which rests on the sound waves.", "The dispersion's lines are in the reciprocal axes of the conventional cell, and run from Γ up to the wave that doubles the primitive cell. A point with * is interpolated, which is least sure for the lowest branches, and can make a real mode imaginary. At ζ = 0 the longitudinal modes have their shift for that direction. On a superlattice under 10 Å across, a low mode with * can be off by half or more, as one was in our test of HfVGe. The moments make some equivalent directions unlike. Each line is only one of those, and its indices don't say which.", "The values leave out spin–orbit coupling.", "The remaining notes are on the crystal's structure and ground state.", "In our tests on oxides, the gap in r²SCAN with a U missed measured ones by 0.5 eV on average, and was about as often too wide as too narrow.", "r²SCAN+U can choose the wrong magnetic order, or give one to a crystal that really has none."], "structure": {"cell": {"a": 4.941, "c": 8.939}, "sites": [["Zn", "2b", 0, 0, 0], ["Co", "2c", "1/3", "2/3", 0.25], ["Te", "2d", "2/3", "1/3", 0.25], ["O", "12i", 0.0088, 0.3588, 0.135]], "relaxed_in": "r²SCAN+U (U = 2.3 eV on Co)", "starting_structure": "a calculated one from the Alexandria database"}, "values": {"has_imaginary_modes": false, "highest_frequency_cm-1": 720, "optical_frequencies_at_gamma_cm-1": [74, 75, 135, 135, 145, 145, 156, 156, 193, 203, 206, 222, 224, 275, 277, 305, 326, 330, 331, 349, 350, 394, 398, 398, 412, 412, 420, 447, 449, 462, 464, 528, 529, 537, 538, 565, 570, 599, 599, 606, 610, 614, 615, 623, 675, 675, 690, 695, 695, 697, 699], "highest_longitudinal_frequency_at_gamma_cm-1": 711, "frequencies_at_zone_boundary_cm-1": {"A": [49, 49, 49, 49, 97, 97, 147, 147, 147, 147, 196, 196, 213, 213, 246, 246, 247, 247, 313, 313, 342, 342, 342, 342, 406, 406, 406, 406, 409, 409, 454, 454, 456, 456, 534, 534, 534, 534, 573, 573, 605, 605, 605, 605, 609, 609, 687, 687, 687, 687, 687, 687, 698, 698], "M": [94, 110, 116, 117, 128, 130, 136, 137, 145, 156, 163, 187, 204, 219, 254, 255, 264, 274, 278, 293, 316, 327, 328, 337, 339, 372, 385, 387, 413, 425, 489, 494, 496, 497, 514, 521, 538, 547, 555, 558, 609, 621, 624, 626, 634, 639, 644, 644, 686, 688, 691, 699, 707, 711], "L": [105, 105, 114, 114, 130, 130, 136, 136, 156, 156, 166, 166, 213, 213, 248, 248, 277, 277, 287, 287, 320, 320, 333, 333, 355, 355, 386, 386, 418, 418, 490, 490, 500, 500, 518, 518, 546, 546, 553, 553, 613, 613, 620, 620, 633, 633, 658, 658, 686, 686, 691, 691, 709, 709]}, "dispersion_cm-1": {"(ζ, 0, 0)": {"ζ = 0": [0, 0, 0, 74, 75, 135, 135, 145, 145, 156, 170, 193, 203, 206, 222, 224, 275, 277, 305, 326, 330, 336, 349, 350, 394, 398, 398, 412, 412, 420, 449, 462, 464, 497, 528, 529, 537, 565, 570, 598, 599, 599, 606, 610, 615, 623, 641, 675, 675, 690, 695, 697, 699, 711], "ζ = 1/4*": [57, 73, 97, 109, 124, 131, 137, 143, 148, 160, 162, 180, 189, 192, 236, 238, 272, 273, 288, 308, 328, 336, 347, 349, 366, 379, 388, 400, 416, 424, 471, 479, 482, 496, 521, 532, 534, 558, 560, 572, 605, 611, 616, 626, 627, 629, 642, 668, 682, 683, 689, 695, 705, 712], "ζ = 1/2": [94, 110, 116, 117, 128, 130, 136, 137, 145, 156, 163, 187, 203, 217, 254, 255, 264, 274, 278, 292, 316, 327, 328, 337, 339, 372, 385, 387, 412, 425, 490, 492, 494, 497, 514, 521, 538, 547, 555, 558, 610, 622, 624, 628, 634, 639, 644, 644, 686, 688, 691, 699, 707, 711]}, "(ζ, ζ, 0)": {"ζ = 0": [0, 0, 0, 74, 75, 135, 135, 145, 145, 156, 170, 193, 203, 206, 222, 224, 275, 277, 305, 326, 330, 337, 349, 350, 394, 398, 398, 412, 412, 420, 447, 462, 464, 498, 528, 529, 537, 565, 570, 598, 599, 599, 606, 610, 614, 623, 641, 675, 675, 690, 695, 697, 699, 711], "ζ = 1/3*": [114, 114, 126, 128, 129, 129, 140, 140, 144, 144, 179, 179, 209, 209, 241, 250, 250, 251, 315, 315, 326, 327, 346, 349, 349, 356, 359, 359, 408, 418, 489, 492, 496, 496, 517, 526, 539, 539, 551, 551, 618, 618, 626, 627, 635, 635, 639, 658, 689, 689, 694, 694, 709, 710], "ζ = 1/2": [94, 110, 116, 117, 128, 130, 136, 137, 145, 156, 163, 187, 203, 217, 254, 255, 264, 274, 278, 292, 316, 327, 328, 337, 339, 372, 385, 387, 412, 425, 490, 492, 494, 497, 514, 521, 538, 547, 555, 558, 610, 622, 624, 628, 634, 639, 644, 644, 686, 688, 691, 699, 707, 711]}, "(0, 0, ζ)": {"ζ = 0": [0, 0, 0, 74, 75, 135, 135, 145, 156, 156, 193, 196, 205, 206, 222, 224, 275, 277, 305, 326, 330, 331, 349, 350, 394, 398, 398, 412, 412, 420, 447, 449, 462, 464, 528, 529, 537, 538, 565, 583, 599, 599, 606, 610, 614, 615, 668, 675, 675, 690, 695, 695, 697, 699], "ζ = 1/4*": [25, 25, 52, 67, 67, 130, 139, 139, 153, 154, 193, 198, 207, 211, 229, 231, 265, 267, 307, 322, 334, 335, 347, 348, 399, 401, 401, 410, 411, 417, 448, 451, 460, 462, 530, 530, 537, 537, 567, 580, 600, 600, 607, 610, 611, 611, 675, 679, 679, 690, 693, 693, 697, 699], "ζ = 1/2": [49, 49, 49, 49, 97, 97, 147, 147, 147, 147, 196, 196, 213, 213, 246, 246, 247, 247, 313, 313, 342, 342, 342, 342, 406, 406, 406, 406, 409, 409, 454, 454, 456, 456, 534, 534, 534, 534, 573, 573, 605, 605, 605, 605, 609, 609, 687, 687, 687, 687, 687, 687, 698, 698]}}, "density_of_states": {"bin_width_cm-1": 40, "percent_of_modes": [0, 1, 6, 11, 6, 3, 6, 4, 8, 6, 4, 2, 7, 9, 1, 11, 4, 11]}, "mean_frequency_cm-1": 401, "mean_frequency_by_element_cm-1": {"Zn": 145, "Co": 344, "Te": 241, "O": 481}, "debye_temperature_of_the_mean_frequency_K": 770, "widest_gap_cm-1": 20, "branch_groups": [{"branches": 30, "range_cm-1": [0, 427], "kinetic_energy_percent": {"O": 48, "Zn": 20, "Te": 17, "Co": 15}}, {"branches": 4, "range_cm-1": [447, 503], "kinetic_energy_percent": {"O": 93}}, {"branches": 20, "range_cm-1": [514, 720], "kinetic_energy_percent": {"O": 90}}], "zero_point_energy_meV_per_atom": 74.7, "vibrational_free_energy_meV_per_atom": {"50 K": 75, "100 K": 73, "200 K": 66, "298 K": 52, "600 K": -25, "1000 K": -181}, "vibrational_entropy_J_per_K_mol_atoms": {"50 K": 0.9, "100 K": 3.7, "200 K": 10.5, "298 K": 16.8, "600 K": 31.2, "1000 K": 43.3}, "isochoric_heat_capacity_J_per_K_mol_atoms": {"50 K": 2.2, "100 K": 6.4, "200 K": 13.5, "298 K": 18.0, "600 K": 22.7, "1000 K": 24.1}, "isochoric_specific_heat_at_298_K_J_per_g_K": 0.465, "mean_on_site_force_constant_N_per_m": {"Zn": 90, "Co": 510, "Te": 665, "O": 244}, "rms_displacement_along_one_axis_at_298_K_Å": {"Zn": 0.083, "Co": 0.059, "Te": 0.058, "O": 0.074}, "rms_displacement_along_one_axis_at_0_K_Å": {"Zn": 0.044, "Co": 0.034, "Te": 0.029, "O": 0.052}, "rms_displacement_by_axis_at_298_K_Å": {"Zn": {"c": 0.082, "perpendicular to c": 0.083}, "Co": {"c": 0.064, "perpendicular to c": 0.056}, "Te": {"c": 0.064, "perpendicular to c": 0.054}, "O": {"c": 0.077, "perpendicular to c": 0.072}}}, "ground_state": {"method": "r²SCAN+U", "program": "dft", "energy_above_hull_meV_per_atom": 60, "magnetic_order": "antiferromagnetic"}, "notes_on_the_results": {"notes": ["The zone's boundary is listed only where a wave doubles the cell. The softest mode there has 40% of its kinetic energy on Te, 28% on O, 17% on Co and 14% on Zn, and moves the atoms mostly perpendicular to c.", "The forces are those of its calculated antiferromagnetic order at 0 K."]}, "run_times": {"this_property": ["r²SCAN+U single point, 134 runs (spin-polarised): from 35 s (36 atoms, 64 k-points) to 8.3 min (72 atoms, 32 k-points) on 16 vCPUs, summing to 4.8 h.", "PBEsol+U single point, 2 runs (36 atoms, 24 k-points, spin-polarised): 29 to 37 s each on 4 vCPUs (AMD EPYC).", "PBEsol+U single point, 2 runs (36 atoms, spin-polarised): 25 s (108 k-points) and 29 s (128 k-points) on 16 vCPUs (AMD EPYC).", "PBEsol+U search for the lowest filling of the orbitals (36 atoms, 12 k-points, spin-polarised, light settings): 2.3 min on 4 vCPUs (AMD EPYC).", "PBEsol+U relaxation (36 atoms, 54 k-points, spin-polarised, 6 steps): 30 s on 16 vCPUs (AMD EPYC).", "PBEsol+U single point with band energies, 2 runs (36 atoms, 108 k-points, spin-polarised): 32 s (bands at 32 k-points) and 46 s (bands at 129 k-points) on 16 vCPUs (AMD EPYC).", "PBEsol+U DFPT permittivity and Born charges with their ground state (36 atoms, 108 k-points, further k-points of its own for the field's response, spin-polarised): 6.6 min on 16 vCPUs (Intel Xeon).", "phonopy, phonon spectrum and thermal properties from given force constants (18 atoms): 31 s on 4 vCPUs (Intel Xeon).", "phonopy, phonon density of states from given force constants (18 atoms): 15 s on 4 vCPUs (Intel Xeon).", "phonopy, phonon dispersion from given force constants (18 atoms): 2 s on 4 vCPUs (Intel Xeon).", "Together these used 80 vCPU-hours."]}}